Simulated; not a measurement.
{"reaction": "[Ga(H₂O)₆]³⁺ + C₆H₅O⁻ ⇌ [Ga(C₆H₅O)(H₂O)₅]²⁺ + H₂O", "what": "Binding of C₆H₅O⁻, to give Ga(III) with 1 × phenolate, at a net charge of +2", "ligand": {"name": "phenolate", "as_a_neutral_molecule": "C₆H₆O", "SMILES_without_its_movable_protons,_and_with_its_donors_numbered": "[O-:1]c1ccccc1"}, "about": "An equilibrium in water at 25 °C and infinite dilution, of the sort that decides what wet etches, cleans and polishes dissolve and keep in solution. A complex here has one central atom, and is given in its lowest form found, with whatever number of bound waters that has. Ions and ligands are crossed to fill series, so many of these species would really precipitate, polymerise or react further, or form too slowly to be seen, and none of that is considered.", "series": ["Binding of C₆H₅O⁻, to give M(III) with 1 × phenolate, at a net charge of +2", "Binding of L, with a charge of −1, to give Ga(III) with 1 × L, at a net charge of +2", "Binding of C₆H₅O⁻, to give Ga(III) with n × phenolate, at a net charge of +3 − n"], "method": {"solvent": "There are two models of the water, both inside a continuum. The fuller one gives each solute 12 explicit outer waters, beyond any that are bound to its centre. The other has no outer waters. The continuum has no hydrogen bonds, and hydrates small or highly charged ions too weakly, so without outer waters a reaction that neutralises charge is often too favourable by many powers of ten.", "structures": "The learned potential OrbMol-v2, with a cheap continuum and corrections from DFT, searched the number of bound waters, the donors, the protons' places, the shape and the conformation. The lowest forms were then relaxed in B3LYP-D4 by PySCF, in C-PCM water with SMD's radii, with def2-SVP on H to F, def2-TZVP on heavier atoms (less the main groups' f functions), and diffuse functions on N, chalcogens and halogens. They were ranked by their free energy in ωB97M-V, the main method, less 8 kJ/mol for each bound water, which is our estimate of its gain from outer waters. The lowest was given outer waters, as were any close second and any likely form with one or two more bound waters, which may last only among outer ones. The lowest of those was then taken, by that method and the potential's vibrations, or by DFT's own where those were in doubt. It's used in every method. The model with no outer waters uses the form from which that cluster was begun, which needn't be its own lowest. Except under its clusters, a species is described below as it is with no outer waters.", "outer_waters": "The learned potential searched about 250 arrangements of the outer waters on that form, and B3LYP-D4 relaxed the whole of the likeliest cluster in which the solute keeps its protons and ligands. Its vibrations are from one-sided differences of DFT's forces, less the potential's estimate of their anharmonic error. A solute X has the chemical potential of X(H₂O)₁₂, less that of (H₂O)₁₂ at a twelfth of the liquid's concentration. One minimum so stands for the liquid's many arrangements. Bound waters may come off as it relaxes, which leaves more than 12 outer ones, and those further ones are subtracted at water's own chemical potential. The solute's conformation isn't searched again among the waters, so it may keep an inner hydrogen bond that they would really open. A free ligand, or an ion with only water's ligands, usually has the mean of two or three independent searches. Any CCSD(T) value with outer waters is ωB97M-V's, plus what CCSD(T) changes in the reaction without them, in which each proton is for this counted as H₃O⁺ less H₂O. There is none if a species has another form among the waters.", "free_energies": "All methods share the terms for nuclear motion: a rigid rotor with B3LYP-D4's unscaled harmonic vibrations, from differences of its forces, with Grimme's free-rotor entropy for modes under about 100 cm⁻¹. Small imaginary wavenumbers, which waters' nearly free turns often give, count as real. The terms include the spin's multiplicity and the symmetry number, which for a complex and its clusters is that of its donors on the nearest ideal polyhedron, halved if it's chiral and its ligand isn't. A linear complex has the whole molecule's, if that is larger. Other forms, conformers and orbital degeneracy aren't counted. Solutes are at 1 mol/L, and water is the pure liquid.", "energies": "Final energies are single points by PySCF, in the def2-TZVPD basis with density fitting, in SMD's continuum of water at 25 °C, with SMD18's radii for Br and I and at least 2 Å for each metal. Elements past Kr have def2's scalar-relativistic core potentials, and there is no other relativity, no spin–orbit coupling and no counterpoise correction. The second continuum is C-PCM, with 1.2 times the van der Waals radii (1.32 Å for H, and at least 2.4 Å for metals) and no surface tensions. The values in a vacuum are on the same structures. There most ions with two or more negative charges don't bind their last electrons, which only the basis holds in. CCSD(T) is a composite estimate of its basis limit in a vacuum, with ωB97M-V's solvation energy added: Hartree–Fock in quadruple zeta, MP2's correlation extrapolated from triple and quadruple zeta (both by PySCF), and Psi4's DLPNO-CCSD(T) less its local MP2 in triple zeta, with its normal cut-offs, but for a tight one on pairs and looser ones on triples. The bases are jun-cc-pV(n+d)Z for H, B to F and Al to Cl, cc-pwCVnZ for the d block, and aug-cc-pwCVnZ less its highest diffuse shell for the heavier p block, with core potentials from Cu on. The d block's outer cores and the heavier p block's d shells are correlated, and other cores are frozen. On 14 small reactions of ours, the local approximation was 0.014 eV (0.6% of their mean size) from canonical CCSD(T) on average, and at most 0.04 eV (3%), and bound every complex a little too weakly.", "water": "With outer waters, a water molecule's chemical potential is the step from (H₂O)₁₂ to (H₂O)₁₃, by the means of about 16 searches of each. Without them, it's that of one molecule in the continuum, at 55.34 mol/L.", "properties": "Charges, spins and Wiberg's bond orders are of ωB97M-V's orbitals in SMD, in intrinsic atomic orbitals that are built on the free atoms' Hartree–Fock orbitals. The frontier levels are that calculation's too, where the lowest empty one is often a diffuse state, and the dipole is about the centre of mass.", "tests": "Of 464 species that were searched again with twice the starts, 13 came out over 14 kJ/mol lower with outer waters, which is 2.5 powers of ten in a constant, and 13 as much higher. The largest fall was 25 kJ/mol. Of 925 searches of outer waters on ions that had several, 1 ended over 25 kJ/mol above their middle one, or the lower of two. Such a stray is left out, but wouldn't be noticed in a complex with a ligand, which nearly always has only one. In 189 reactions with no outer waters, ωB97M-V/def2-QZVPPD was 2.9 kJ/mol from the main method on average (4.2% of their free energies' mean size). In 189 reactions with no outer waters, ωB97M-V by Psi4 was 0.9 kJ/mol from the main method on average (1.3% of their free energies' mean size).", "runs": "The runs below include those on rival forms, whose warnings needn't apply to the forms that are used."}, "results": [{"model": "with 12 outer waters", "equation": "[Ga(H₂O)₆]³⁺ + C₆H₅O⁻ ⇌ [Ga(C₆H₅O)(H₂O)₅]²⁺ + H₂O", "known_error": "Against 553 binding constants that were measured, or follow from measured constants, ωB97M-V's values with 12 outer waters were 2.5 powers of ten off on average (50% of their mean size), with a mean error of +1.8. The other methods' average misses were: PBE0-D3(BJ) 3.3, r²SCAN-D4 2.9, CCSD(T) 2.5 (on 131). Between like-charged cases that differ only in the ion or the ligand, the 2741 changes were off by 67% of their measured mean size, and 92% of the 1754 of a power of ten or more had the right sign. Within one oxidation state, the 2708 changes were off by 67% of their measured mean size, and 92% of the 1736 of a power of ten or more had the right sign. The check of ωB97M-V, whose marks were 2 powers of ten, 50% and 85%, was missed. For the 270 with a ligand that we class, like this one, as binding by one donor, the mean error was +0.3, with a standard deviation of 1.9. For the 51 with this case's charges, the mean error was +0.3, with a standard deviation of 2.1. For the 7 with this ion, the mean error was +3.3, with a standard deviation of 3.2. Too few have this ligand to give an error for those.", "scatter": "Independent searches of one solute's outer waters scatter by about 6 kJ/mol, which here is a standard deviation of about 1.3 in the value.", "log₁₀ K of binding": {"ωB97M-V": 5.5, "PBE0-D3(BJ)": 5.1, "r²SCAN-D4": 3.6, "CCSD(T)": 6.5}, "agreement": "The 4 methods agree in sign, and span 2.9, or 53% of ωB97M-V's value. They share the structures and the model of the water, whose errors aren't in that spread."}, {"model": "with no outer waters", "equation": "[Ga(H₂O)₆]³⁺ + C₆H₅O⁻ ⇌ [Ga(C₆H₅O)(H₂O)₅]²⁺ + H₂O", "known_error": "Against 553 binding constants that were measured, or follow from measured constants, ωB97M-V's values with no outer waters were 9.3 powers of ten off on average (185% of their mean size), with a mean error of +9.3. The other methods' average misses were: PBE0-D3(BJ) 10.0, r²SCAN-D4 10.1, LC-ωPBE-D3(BJ) 10.4, CCSD(T) 9.1 (on 188). Between like-charged cases that differ only in the ion or the ligand, the 2741 changes were off by 121% of their measured mean size, and 93% of the 1754 of a power of ten or more had the right sign. Within one oxidation state, the 2708 changes were off by 120% of their measured mean size, and 93% of the 1736 of a power of ten or more had the right sign. The check of ωB97M-V, whose marks were 2 powers of ten, 50% and 85%, was missed. For the 270 with a ligand that we class, like this one, as binding by one donor, the mean error was +6.9, with a standard deviation of 5.1. For the 51 with this case's charges, the mean error was +10.5, with a standard deviation of 5.4. For the 7 with this ion, the mean error was +16.2, with a standard deviation of 8.6. Too few have this ligand to give an error for those.", "log₁₀ K of binding": {"ωB97M-V": 17.0, "PBE0-D3(BJ)": 16.6, "r²SCAN-D4": 15.9, "LC-ωPBE-D3(BJ)": 17.3, "CCSD(T)": 18.0}, "agreement": "The 5 methods agree in sign, and span 2.1, or 12% of ωB97M-V's value. They share the structures and the model of the water, whose errors aren't in that spread.", "in_another_continuum": {"ωB97M-V in C-PCM": 24.2}}], "free_energy's_parts_kJ_per_mol": {"ωB97M-V energy in a vacuum": -1362.6, "ωB97M-V SMD solvation": 1248.8, "B3LYP-D4 nuclear motion, with spin and symmetry": 16.4, "total with no outer waters": -97.3, "ωB97M-V change to the model with outer waters": 66.1, "total with 12 outer waters": -31.2}, "species": [{"species": "[Ga(H₂O)₆]³⁺", "spin": "singlet", "coordination_number": 6, "shape": "octahedral", "bonds_to_the_centre": [{"donor": "H₂O", "B3LYP-D4_lengths_Å": [1.991, 1.992, 1.993, 1.997, 1.997, 1.997], "ωB97M-V_bond_orders": [0.4, 0.4, 0.4, 0.41, 0.41, 0.41]}], "ωB97M-V_charges_e": {"Ga": 1.45, "H₂O, on average": 0.26}, "most_positive_proton": {"on": "O", "ωB97M-V_charge_e": 0.459, "B3LYP-D4_bond_length_Å": 0.974}, "ωB97M-V_levels_eV": {"highest filled": -13.334, "lowest empty": 0.024}, "ωB97M-V_dipole_D": 5.44, "ωB97M-V_SMD_solvation_energy_kJ_per_mol": -2002.0, "CCSD_T1_diagnostic": 0.0099, "B3LYP-D4_zero_point_energy_kJ_per_mol": 399.4, "symmetry_number": 24, "searched": {"relaxations by the learned potential": 264, "constitutions ranked by DFT": 7, "forms that DFT began to relax": 4}, "its_clusters_with_outer_waters": [{"hydrogen_bonds_given_to_the_outer_waters": 12, "hydrogen_bonds_taken_from_them": 1, "ωB97M-V_charge_on_them_e": 1.03, "B3LYP-D4_bonds_to_the_centre_Å": {"H₂O": [1.981, 1.985, 1.989, 1.994, 2.031, 2.034]}, "ωB97M-V_chemical_potential_less_that_with_no_outer_waters_kJ_per_mol": -91.6}, {"hydrogen_bonds_given_to_the_outer_waters": 12, "hydrogen_bonds_taken_from_them": 2, "ωB97M-V_charge_on_them_e": 1.04, "B3LYP-D4_bonds_to_the_centre_Å": {"H₂O": [1.981, 1.982, 1.991, 1.997, 2.013, 2.026]}, "ωB97M-V_chemical_potential_less_that_with_no_outer_waters_kJ_per_mol": -92.7}, {"hydrogen_bonds_given_to_the_outer_waters": 12, "hydrogen_bonds_taken_from_them": 1, "ωB97M-V_charge_on_them_e": 1.04, "B3LYP-D4_bonds_to_the_centre_Å": {"H₂O": [1.988, 1.988, 1.991, 1.993, 2.008, 2.031]}, "ωB97M-V_chemical_potential_less_that_with_no_outer_waters_kJ_per_mol": -103.5}]}, {"species": "C₆H₅O⁻", "spin": "singlet", "ωB97M-V_most_negative_donor's_charge_e": -0.88, "ωB97M-V_levels_eV": {"highest filled": -7.288, "lowest empty": 1.332}, "ωB97M-V_dipole_D": 8.32, "ωB97M-V_SMD_solvation_energy_kJ_per_mol": -264.6, "CCSD_T1_diagnostic": 0.0149, "B3LYP-D4_zero_point_energy_kJ_per_mol": 240.1, "symmetry_number": 2, "searched": {"relaxations by the learned potential": 132, "constitutions ranked by DFT": 1, "forms that DFT began to relax": 1}, "its_clusters_with_outer_waters": [{"hydrogen_bonds_given_to_the_outer_waters": 0, "hydrogen_bonds_taken_from_them": 4, "ωB97M-V_charge_on_them_e": -0.35, "ωB97M-V_chemical_potential_less_that_with_no_outer_waters_kJ_per_mol": -30.9}, {"hydrogen_bonds_given_to_the_outer_waters": 0, "hydrogen_bonds_taken_from_them": 4, "ωB97M-V_charge_on_them_e": -0.33, "ωB97M-V_chemical_potential_less_that_with_no_outer_waters_kJ_per_mol": -22.3}, {"hydrogen_bonds_given_to_the_outer_waters": 0, "hydrogen_bonds_taken_from_them": 4, "ωB97M-V_charge_on_them_e": -0.34, "ωB97M-V_chemical_potential_less_that_with_no_outer_waters_kJ_per_mol": -21.6}]}, {"species": "[Ga(C₆H₅O)(H₂O)₅]²⁺", "spin": "singlet", "coordination_number": 6, "shape": "octahedral", "opposite_each_other": ["H₂O and H₂O", "H₂O and H₂O", "H₂O and phenolic O of C₆H₅O"], "bonds_to_the_centre": [{"donor": "phenolic O of C₆H₅O", "B3LYP-D4_lengths_Å": [1.863], "ωB97M-V_bond_orders": [0.6]}, {"donor": "H₂O", "B3LYP-D4_lengths_Å": [2.023, 2.026, 2.031, 2.037, 2.045], "ωB97M-V_bond_orders": [0.38, 0.38, 0.38, 0.37, 0.37]}], "ωB97M-V_charges_e": {"Ga": 1.38, "C₆H₅O": -0.58, "H₂O, on average": 0.24}, "most_positive_proton": {"on": "O", "ωB97M-V_charge_e": 0.453, "B3LYP-D4_bond_length_Å": 0.973}, "ωB97M-V_levels_eV": {"highest filled": -8.592, "lowest empty": 0.24}, "ωB97M-V_dipole_D": 20.17, "ωB97M-V_SMD_solvation_energy_kJ_per_mol": -987.0, "CCSD_T1_diagnostic": 0.0113, "B3LYP-D4_zero_point_energy_kJ_per_mol": 581.3, "symmetry_number": 4, "searched": {"relaxations by the learned potential": 176, "constitutions ranked by DFT": 7, "forms that DFT began to relax": 8}, "B3LYP-D4_harmonic_wavenumbers_cm⁻¹": "13 54 79 96 112 119 133 141 163 172 178 180 185 194 208 216 228 235 322 324 390 394 416 429 436 447 471 489 494 504 551 578 619 630 716 716 718 731 745 751 794 853 862 935 1000 1008 1020 1047 1100 1150 1175 1276 1312 1357 1474 1514 1582 1586 1587 1594 1598 1628 1643 3171 3177 3187 3193 3199 3715 3718 3723 3725 3728 3783 3793 3795 3798 3802", "B3LYP-D4_atoms_Å": "Ga 0.000 0.000 0.000; O -1.506 0.446 -1.002; C -2.761 0.502 -0.489; C -3.235 1.679 0.117; C -4.536 1.736 0.625; C -5.383 0.624 0.538; C -4.915 -0.548 -0.068; C -3.615 -0.612 -0.578; H -2.575 2.548 0.181; H -4.890 2.658 1.093; H -6.399 0.672 0.937; H -5.567 -1.422 -0.145; H -3.249 -1.525 -1.057; O -0.894 -0.192 1.829; O 1.701 -0.458 1.022; O 1.167 0.120 -1.652; O -0.211 -1.994 -0.325; O 0.480 1.920 0.418; H 1.919 0.737 -1.606; H -1.553 -0.906 1.891; H 0.128 -2.598 0.359; H 1.006 2.092 1.219; H 2.389 -0.940 0.531; H 1.518 -0.721 -1.993; H -1.119 -2.280 -0.529; H -0.268 2.543 0.429; H 1.580 -0.924 1.868; H -1.334 0.611 2.161", "its_clusters_with_outer_waters": [{"hydrogen_bonds_given_to_the_outer_waters": 10, "hydrogen_bonds_taken_from_them": 2, "ωB97M-V_charge_on_them_e": 0.72, "B3LYP-D4_bonds_to_the_centre_Å": {"phenolic O of C₆H₅O": [1.93], "H₂O": [2.003, 2.004, 2.025, 2.032, 2.052]}, "ωB97M-V_chemical_potential_less_that_with_no_outer_waters_kJ_per_mol": -63.8}], "the_first_cluster's_B3LYP-D4_atoms_Å": "Ga 0.000 0.000 0.000; O -1.507 0.859 -0.845; C -2.792 0.605 -0.495; C -3.455 1.434 0.428; C -4.776 1.162 0.798; C -5.456 0.065 0.254; C -4.803 -0.750 -0.679; C -3.484 -0.483 -1.055; H -2.919 2.280 0.862; H -5.275 1.812 1.522; H -6.486 -0.147 0.548; H -5.325 -1.604 -1.119; H -2.970 -1.121 -1.778; O -0.411 0.789 1.827; O 1.635 -0.787 0.849; O 0.496 -0.928 -1.730; O -1.028 -1.640 0.518; O 1.160 1.621 -0.487; H 1.249 -0.483 -2.194; H -1.202 0.375 2.244; H -0.469 -2.416 0.803; H 1.652 2.009 0.290; H 2.387 -1.056 0.258; H 0.786 -1.874 -1.620; H -1.673 -1.453 1.256; H 0.601 2.373 -0.820; H 2.029 -0.304 1.636; H -0.534 1.784 1.830; O 2.751 0.502 2.868; H 2.264 0.391 3.699; H 2.566 1.427 2.577; O 3.588 -1.561 -0.854; H 4.517 -1.592 -0.581; H 3.512 -0.846 -1.527; O -0.506 3.434 1.730; H -1.164 3.913 2.291; H -0.717 3.640 0.794; O -0.781 3.381 -1.039; H -1.246 2.499 -1.084; H -0.981 3.858 -1.858; O 2.143 2.873 1.671; H 2.754 3.618 1.567; H 1.249 3.260 1.843; O 1.599 -3.360 -1.329; H 2.475 -2.921 -1.215; H 1.701 -3.999 -2.052; O 2.711 0.450 -2.491; H 2.943 0.887 -3.324; H 2.376 1.145 -1.887; O -2.679 -3.069 4.021; H -2.022 -3.128 4.731; H -2.400 -3.743 3.350; O -2.520 -0.821 2.560; H -2.619 -1.598 3.173; H -3.413 -0.533 2.312; O -2.359 4.711 3.280; H -2.832 4.092 3.859; H -1.978 5.368 3.885; O 0.423 -3.812 1.076; H 0.907 -3.799 0.213; H 1.099 -3.685 1.759; O -1.989 -4.806 2.023; H -1.112 -4.559 1.652; H -1.907 -5.737 2.276"}], "run_times": ["a search by a learned potential (OrbMol-v2, with a cheap continuum), with single points by B3LYP-D4 in C-PCM water in PySCF, 3 runs (3 to 22 atoms): 18 to 231 s each on 8 vCPUs (AMD EPYC, Intel Xeon).", "relaxation of the likeliest forms by B3LYP-D4 in C-PCM water, in PySCF (19 atoms): 287 s on 8 vCPUs (AMD EPYC).", "a search by a learned potential (OrbMol-v2, with a cheap continuum), with single points and forces by B3LYP-D4 in C-PCM water in PySCF, 2 runs (22 to 31 atoms): 124 to 757 s each on 8 vCPUs (AMD EPYC, Intel Xeon).", "relaxation of the likeliest forms by B3LYP-D4 in C-PCM water, in PySCF, 2 runs (3 to 12 atoms): 17 to 44 s each on 4 vCPUs (AMD EPYC).", "vibrations by B3LYP-D4 in C-PCM water, in PySCF, 2 runs (3 to 12 atoms): 5 to 182 s each on 4 vCPUs (AMD EPYC).", "def2-TZVPD single points in PySCF, in four functionals in SMD water, and in ωB97M-V also in C-PCM and a vacuum, 5 runs (3 to 19 atoms): 11 to 355 s each on 4 vCPUs (AMD EPYC, Intel Xeon).", "vibrations by B3LYP-D4 in C-PCM water, in PySCF, 2 runs (19 to 28 atoms): 291 to 822 s each on 16 vCPUs (AMD EPYC, Intel Xeon).", "a search of outer waters by a learned potential (OrbMol-v2, with a cheap continuum), 7 runs (48 to 64 atoms): 715 to 2,000 s each on 32 vCPUs (AMD EPYC, Intel Xeon).", "relaxation with outer waters by B3LYP-D4 in C-PCM water, in PySCF, 6 runs (48 to 55 atoms): 527 to 1,029 s each on 16 vCPUs (AMD EPYC, Intel Xeon).", "vibrations with outer waters by B3LYP-D4 in C-PCM water, in PySCF, 12 runs (48 to 64 atoms): 1,542 to 5,650 s each on 32 vCPUs (AMD EPYC, Intel Xeon).", "def2-TZVPD single points in PySCF, in three functionals in SMD water, 6 runs (48 to 55 atoms): 652 to 1,044 s each on 16 vCPUs (AMD EPYC, Intel Xeon).", "relaxation of the likeliest forms by B3LYP-D4 in C-PCM water, in PySCF (31 atoms): 1,239 s on 16 vCPUs (AMD EPYC).", "def2-TZVPD single points in PySCF, in four functionals in SMD water, and in ωB97M-V also in C-PCM and a vacuum, 4 runs (28 atoms): 631 to 878 s each on 8 vCPUs (AMD EPYC, Intel Xeon).", "relaxation with outer waters by B3LYP-D4 in C-PCM water, in PySCF (64 atoms): 1,104 s on 32 vCPUs (AMD EPYC).", "def2-TZVPD single points in PySCF, in three functionals in SMD water (64 atoms): 1,112 s on 32 vCPUs (AMD EPYC)."]}